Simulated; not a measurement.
{"material": "amorphous Ag₁₉Se₈₁", "family": "infrared chalcogenide glasses", "design": {"base": "Se", "second": "Ag", "second_percent": 19, "third": null, "third_percent": 0, "fourth": null, "fourth_percent": 0}, "nominal_atomic_percent": {"Ag": 19.0, "Se": 81.0}, "method": "One cell of this glass, which learned potentials quenched from the melt and DFT then relaxed. One cell's values scatter about the glass's. The melts were cooled under a load, which was chosen to bring six trial glasses near their measured densities. So fast a quench leaves more disorder than a real glass has, and the composition may really crystallise or unmix. VASP then calculated the cells in r²SCAN+rVV10 at one k-point, without spin. A learned potential proposes how the ions follow a strain or a field, and directions in which it slides are pinned. That can leave one cell's modulus a fifth too high. The moduli are Voigt's averages, an upper bound. Neighbours are counted within 0.4 Å of the sum of their covalent radii but not across four-membered rings, and their means are over the atoms. The mean bond length averages each kind of bond's median. The formation energy is from the elements' crystals and molecules, with no correction. The electrons' responses are plain r²SCAN's. The spectrum is of independent electrons on a finer mesh, with the empty bands raised by HSE06's shift. Tauc's line is fitted where α is 100,000 to 400,000 per cm. The index is at 1550 nm, from that spectrum alone. The index leaves out the defects' absorption, below the Tauc gap or under 0.25 eV in r²SCAN. A nearly gapless cell's index can be a fifth from the others'.", "check_against_measurements": {"summary": "Against measurements on chalcogenide films and glasses, this method's mean error, and its root-mean-square error in a change, were: density 3% low and 4% (32 cases, and 1 with no value); Young's modulus 14% low and 20% (32 cases); index 7% high and 11% (18 cases); dielectric constant κ 4% high and 24% (8 cases, and 2 with no value); Tauc gap 22% low and 29% (27 cases). Over amorphous materials of all sorts, they were 1% high and 2% for 50 bond lengths, and 1% high and 13% for 53 coordination numbers. Between like materials the Tauc gap did no better than predicting no change. There were too few cases to judge dielectric constant κ. No formation energy or thermal conductivity was compared.", "properties": {"density": {"bar": "met", "least_change_taken_as_resolved": "10%"}, "Young's modulus": {"bar": "missed, with an error in a change of 20%, against a bar of 13% and 44% for predicting no change", "least_change_taken_as_resolved": "22%"}, "refractive index": {"bar": "missed, with an error in a change of 11%, against a bar of 3.5% and 22% for predicting no change", "least_change_taken_as_resolved": "13%"}, "mean bond length": {"bar": "missed, with an error in a change of 2.7% among films, against a bar of 2% and 22% for predicting no change", "least_change_taken_as_resolved": "4%"}, "mean coordination number": {"bar": "missed, with an error in a change of 13% (15% among films), against a bar of 10% and 69% for predicting no change", "least_change_taken_as_resolved": "17%"}}, "failed": {"Tauc gap, between like materials": "an error in a change of 29%, against a bar of 9% and 24% for predicting no change"}}, "atoms_in_the_cell": {"Ag": 20, "Se": 83}, "density_g_per_cm3": 5.301, "youngs_modulus_gpa": 20.83, "mean_coordination": 3.068, "mean_bond_length_angstrom": 2.546, "formation_energy_ev_per_atom": 0.068, "bulk_modulus_gpa": 18.209, "shear_modulus_gpa": 7.954, "failures": [], "structure_from_the_learned_potential": {"cubic_cell_side_angstrom": 13.921, "positions_angstrom": {"Ag": [[6.467, 4.515, 9.866], [3.483, 1.766, 12.419], [2.678, 10.085, 5.546], [2.053, 7.546, 4.167], [7.24, 11.627, 4.098], [8.176, 11.75, 10.728], [5.369, 0.656, 8.79], [9.251, 1.974, 9.727], [12.02, 7.138, 3.523], [12.433, 9.58, 1.91], [0.308, 1.192, 2.167], [5.686, 10.66, 9.774], [10.083, 12.776, 0.351], [13.526, 12.237, 3.652], [4.631, 3.024, 1.603], [3.521, 5.84, 12.394], [2.521, 0.643, 5.972], [9.942, 5.449, 4.994], [5.378, 1.512, 5.408], [4.254, 11.196, 1.365]], "Se": [[0.351, 12.673, 1.166], [12.148, 4.562, 4.255], [2.818, 11.914, 7.504], [8.697, 7.929, 9.924], [1.213, 2.334, 13.642], [8.339, 3.05, 7.316], [9.106, 8.863, 1.018], [4.022, 13.561, 4.117], [11.25, 12.646, 8.689], [13.861, 12.251, 6.202], [7.674, 13.879, 5.32], [12.031, 1.694, 12.246], [12.819, 12.16, 10.285], [6.663, 6.283, 0.648], [0.201, 5.076, 8.124], [6.384, 7.342, 10.3], [2.304, 11.206, 3.213], [11.795, 2.041, 9.097], [12.581, 12.736, 13.47], [0.018, 5.045, 10.455], [6.458, 13.077, 12.456], [4.126, 8.682, 0.803], [8.386, 5.153, 1.818], [12.867, 10.324, 13.194], [9.962, 0.686, 12.093], [9.714, 10.37, 4.31], [11.422, 0.494, 5.561], [9.889, 1.157, 3.945], [6.617, 2.155, 3.036], [9.22, 10.52, 12.778], [5.893, 1.227, 11.532], [4.51, 6.759, 3.78], [2.835, 1.273, 8.448], [7.849, 13.785, 9.101], [8.399, 9.916, 8.777], [6.207, 8.4, 3.955], [4.056, 3.9, 10.617], [0.587, 13.865, 9.785], [12.183, 2.39, 6.854], [11.467, 1.63, 2.055], [1.304, 4.661, 13.725], [5.489, 9.956, 5.597], [8.355, 3.799, 11.506], [11.741, 7.941, 7.566], [1.779, 13.464, 11.689], [3.925, 7.047, 7.462], [12.457, 7.127, 0.865], [12.946, 8.562, 5.629], [3.115, 0.904, 2.307], [10.243, 7.073, 0.068], [1.234, 5.142, 3.304], [11.936, 11.18, 6.964], [0.508, 1.825, 4.698], [11.625, 3.979, 12.876], [3.938, 13.635, 0.461], [2.872, 5.1, 1.506], [5.543, 8.965, 11.724], [7.545, 13.37, 0.766], [1.076, 9.267, 2.485], [8.515, 5.338, 8.128], [2.369, 7.905, 11.383], [9.496, 8.145, 3.489], [11.042, 11.588, 2.757], [0.105, 7.282, 11.12], [5.531, 4.51, 13.51], [7.441, 4.223, 3.775], [11.143, 9.758, 11.71], [1.216, 8.147, 6.513], [5.144, 12.177, 7.706], [11.883, 5.614, 7.534], [8.461, 12.638, 7.13], [2.266, 10.456, 9.429], [5.747, 8.555, 7.758], [11.548, 3.976, 2.055], [5.955, 2.968, 7.499], [8.141, 6.642, 6.225], [2.066, 3.573, 4.856], [10.433, 4.829, 11.06], [1.914, 8.69, 0.159], [3.017, 3.611, 8.522], [3.388, 11.585, 11.065], [6.884, 11.255, 1.535], [4.715, 5.546, 5.825]]}}, "structure_relaxed_by_dft": {"cubic_cell_side_angstrom": 13.975, "positions_angstrom": {"Ag": [[6.054, 4.43, 10.486], [3.343, 1.668, 12.532], [2.798, 10.175, 5.553], [1.895, 7.535, 4.057], [7.264, 11.772, 3.962], [8.169, 11.892, 10.79], [5.539, 0.562, 8.736], [9.426, 2.149, 9.694], [12.165, 7.321, 3.53], [12.433, 9.754, 1.889], [0.234, 1.203, 2.266], [5.738, 10.439, 10.137], [10.086, 12.732, 0.232], [13.657, 12.395, 3.534], [4.518, 3.166, 1.668], [4.049, 6.092, 12.595], [2.684, 0.71, 6.001], [10.421, 5.687, 5.207], [5.548, 1.587, 5.574], [4.153, 11.386, 1.259]], "Se": [[0.326, 12.831, 1.052], [12.478, 4.692, 4.19], [2.965, 11.788, 7.735], [8.745, 7.873, 10.07], [1.109, 2.297, 13.827], [8.301, 3.122, 7.419], [9.189, 8.903, 1.104], [4.163, 13.693, 4.135], [11.213, 12.617, 8.655], [13.912, 12.434, 6.091], [7.717, 13.893, 5.348], [12.156, 1.731, 12.13], [12.779, 11.969, 10.198], [6.949, 6.284, 0.747], [0.131, 5.222, 8.131], [6.437, 7.119, 10.181], [2.298, 11.31, 3.251], [11.879, 2.069, 8.874], [12.576, 12.891, 13.425], [13.828, 4.912, 10.441], [6.441, 13.148, 12.5], [4.133, 8.824, 0.795], [8.595, 5.148, 2.03], [12.826, 10.427, 13.204], [10.167, 0.621, 11.737], [9.795, 10.568, 4.352], [11.404, 0.558, 5.35], [9.947, 1.378, 3.734], [6.488, 2.306, 3.073], [9.176, 10.527, 12.81], [5.755, 1.215, 11.607], [4.409, 6.883, 3.679], [3.032, 1.025, 8.495], [8.012, 13.846, 9.003], [8.332, 9.891, 9.0], [6.212, 8.429, 3.806], [3.562, 3.81, 10.889], [0.569, 13.576, 9.736], [11.976, 2.536, 6.664], [11.533, 1.861, 1.984], [1.184, 4.612, 13.706], [5.574, 9.92, 5.515], [8.164, 3.456, 11.609], [11.926, 8.251, 7.655], [1.732, 13.349, 11.696], [3.977, 7.014, 7.41], [12.574, 7.307, 0.895], [13.099, 8.725, 5.64], [3.086, 1.005, 2.464], [10.341, 7.15, 0.127], [1.262, 5.103, 3.215], [12.012, 11.324, 6.813], [0.619, 1.866, 4.768], [11.49, 3.909, 12.943], [3.981, 13.9, 0.542], [2.889, 5.165, 1.26], [5.527, 8.463, 11.896], [7.57, 13.429, 0.743], [1.045, 9.398, 2.464], [8.528, 5.393, 8.145], [2.257, 7.691, 11.449], [9.605, 8.3, 3.668], [11.086, 11.747, 2.768], [13.947, 7.087, 11.293], [5.844, 4.475, 13.702], [7.339, 4.343, 3.856], [11.116, 9.772, 11.759], [1.321, 8.217, 6.474], [5.254, 12.061, 8.033], [11.887, 5.919, 7.687], [8.354, 12.5, 7.108], [2.352, 10.246, 9.651], [5.8, 8.503, 7.655], [11.82, 4.212, 1.993], [5.936, 3.019, 7.738], [8.363, 6.66, 6.172], [2.17, 3.644, 4.831], [10.163, 4.674, 11.17], [1.908, 8.734, 0.174], [2.899, 3.365, 8.65], [3.407, 11.409, 11.306], [6.826, 11.324, 1.489], [4.732, 5.589, 5.686]]}}, "run_times": ["melt and quench on the learned potential PET-MAD-S 1.6, 6 runs (97 to 104 atoms): 5,381 to 6,087 s each on 4 vCPUs (AMD EPYC).", "r²SCAN+rVV10 relaxation in VASP, 6 runs (97 to 104 atoms): 718 to 1,426 s each on 16 vCPUs (AMD EPYC, Intel Xeon).", "a step, with no result, 4 runs: 74 to 124 s each on 16 vCPUs (AMD EPYC, Intel Xeon).", "r²SCAN+rVV10 elastic constants in VASP, 6 runs (97 to 104 atoms): 1,100 to 2,127 s each on 16 vCPUs (AMD EPYC, Intel Xeon).", "HSE06 levels in VASP, 4 runs (97 to 104 atoms): 158 to 302 s each on 16 vCPUs (AMD EPYC).", "r²SCAN optical spectrum in VASP, 4 runs (97 to 104 atoms): 575 to 767 s each on 16 vCPUs (AMD EPYC, Intel Xeon)."]}